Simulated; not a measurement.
{"title": "HI turning OH into H₂O, on amorphous InGaZnO₄ with 6.9 OH per nm², with its I going to In", "sort": "an anion's removal by an acid", "process": "chemical etching, by neutral molecules or atoms in a vacuum, with no ions, light or solvent", "equation": "*In + *OH + HI(g) → *In–I + H₂O(g)", "notation": "A star marks an atom that is bound to the rest of the solid, a dot a dangling bond, and (g) one molecule or atom in the gas.", "surface": "amorphous InGaZnO₄ with 6.9 OH per nm².", "molecules": ["HI, hydrogen iodide"], "series": [{"series": "A molecule parts over two of the surface's atoms (the proton's relay: none; the surface: amorphous InGaZnO₄ with 6.9 OH per nm²; the atoms to which its halves are drawn: In and OH)", "what_changes": "the etchant", "here": "HI"}, {"series": "A molecule parts over two of the surface's atoms (the etchant: HI; the proton's relay: none; the atoms to which its halves are drawn: a cation and OH)", "what_changes": "the surface and its site", "here": "amorphous InGaZnO₄ with 6.9 OH per nm²; In and OH"}], "method": {"slab": "The slab was cut from a glass that the learned potential PET-MAD-S 1.6 quenched from the melt, and that r²SCAN+rVV10 relaxed to zero stress. Its lower part is held, and carries three split water molecules. That potential placed the water, and annealed the slab, and r²SCAN+rVV10 then chose among several forms. For this record DFT relaxed all but the 49 held atoms of the slab's 105 (Ga₁₂In₁₂Zn₁₂H₁₄O₅₅), in a periodic cell of 10.83 by 10.76 Å at 88° (1.16 nm²) that is 27.5 Å high.", "dft": "Plane-wave PAW DFT, with a cutoff of 540 eV (around which the plane waves fade out), the Γ point alone, Gaussian smearing of 0.01 eV and a dipole correction. Each gas is one molecule in a box, at the same cutoff. Structures were converged on r²SCAN+rVV10's own forces, to 0.03 eV/Å unless a doubt says otherwise, by our optimiser, in which a learned potential only chooses the next point. Each energy is then a single point with a search for lower electronic states, magnetic ones included. The values in HSE06-D3(BJ), rev-vdW-DF2, RPBE and ωB97M-V are such single points on r²SCAN+rVV10's structures, and not those methods' own minima or saddles. RPBE has no dispersion term, so can put a state that dispersion binds, as it does a large adsorbed molecule, far too high.", "search": "Paths were searched with the potential PET-MAD (PET-MAD-S 1.6, learned from r²SCAN without spin), with D3(BJ) added. From 3 choices of reacting atoms it relaxed 169 poses with the bonds half made, tried to climb from 26 of them to saddles, and drove the bonds from 16 other starts, and found 15 paths, repeats included. One of the lowest paths was then tried in DFT. A lower path, or another reaction altogether, may exist. Any barrier between the gas and the path's start wasn't searched for in DFT. Beside those counts, a second search from 36 new starts, with another learned potential, offered DFT one further path. The lowest product was also sought by a second search, from new starts.", "zero_point_terms": "They are harmonic, from the vibrations of 16 atoms at and around the reacting bonds, with all the others held."}, "known_errors": ["This sort of step hasn't been checked against measurements. Where 17 saddles from the same search were set against experiments, mostly for small molecules on silicon and metals, r²SCAN+rVV10's energy from the gas was off by 0.38 eV on average (70% of their mean size), and too low in 16.", "In a random 44 steps with a whole barrier, a harder search from another seed moved that by a mean 0.04 eV (3%), and lowered no highest saddle by over 0.05 eV, but in two it found only a barrier 0.3 or 0.5 eV (5 or 48%) higher. Of eight with a partial or stray path, it lowered one by 1.05 eV (75% of those barriers' mean). Of 11 with no barrier, it gave a saddle in one. ", "Energies are electronic ones, extrapolated to no smearing, with no zero-point, thermal or entropy terms and no spin–orbit coupling. They hold for this slab and coverage, and the slab's size wasn't varied for this case."], "doubts": ["This is one patch of 1.2 nm² of one glass, whose sites differ from each other and from other patches'."], "reacting_bonds": {"mechanism_searched": "The molecule's I goes to In. Its H goes to OH, which leaves as H₂O.", "site_and_mechanism": "over two bonded atoms", "bonds_to_form": ["In63–I106", "O100–H107"], "bonds_to_break": ["I106–H107"], "bonds_free_to_break_or_stay": ["O100–In63", "O100–Zn75"]}, "outcome": "No barrier was found along this path. DFT followed it downhill to the reacted state. It starts 0.20 eV below the reactants apart, with the gas's nearest atom 2.6 Å from one of the surface's. The gas can also stay whole, as the adsorbed complex, and the barrier from that is unknown. The step's largest rise is from the path's end to the products apart.", "values": [{"quantity": "barrier from the path's start to its end", "definition": "No saddle was found, in r²SCAN+rVV10. The other methods didn't test that.", "eV": {"r²SCAN+rVV10": 0.0}}, {"quantity": "largest rise", "definition": "Each method's own largest rise from one state to a later one, between the reactants and the products, among the states that it calculated. In r²SCAN+rVV10 it's from the path's end to the products apart. In r²SCAN+rVV10 its surface after the step lies 0.18 eV above the lowest product found, so a better way to the gas may need up to that much less.", "eV": {"r²SCAN+rVV10": 0.55, "HSE06-D3(BJ)": 0.46, "rev-vdW-DF2": 0.47, "RPBE": 0.14, "ωB97M-V": 0.47}, "agreement": "The slab's 4 methods with dispersion span 0.09 eV, or 16% of r²SCAN+rVV10's value.", "zero_point_term_to_add_eV": {"r²SCAN+rVV10": -0.12}}, {"quantity": "adsorption energy", "definition": "The energy of the adsorbed complex less that of the reactants apart. It's negative where the gas binds, before it reacts. Only places near the reacting sites were searched.", "eV": {"r²SCAN+rVV10": -0.48, "HSE06-D3(BJ)": -0.55, "rev-vdW-DF2": -0.39, "RPBE": 0.16, "ωB97M-V": -0.44}, "agreement": "The slab's 4 methods with dispersion agree on the sign, and span 0.16 eV, or 33% of r²SCAN+rVV10's value. RPBE, without dispersion, has the opposite sign to r²SCAN+rVV10.", "zero_point_term_to_add_eV": {"r²SCAN+rVV10": 0.04}}, {"quantity": "reaction energy", "definition": "The energy of the products apart less that of the reactants apart. It's negative where the step releases energy. The surface after was relaxed from this path's end, and may not be in its lowest form.", "eV": {"r²SCAN+rVV10": -1.2, "HSE06-D3(BJ)": -1.43, "rev-vdW-DF2": -1.06, "RPBE": -0.9, "ωB97M-V": -1.22}, "agreement": "The slab's 4 methods with dispersion agree on the sign, and span 0.37 eV, or 31% of r²SCAN+rVV10's value. RPBE, without dispersion, has the same sign as r²SCAN+rVV10.", "zero_point_term_to_add_eV": {"r²SCAN+rVV10": 0.07}}, {"quantity": "reaction energy to the lowest product found", "definition": "The same equation's energy, to the lowest product of a separate search over sites and conformers, which a learned potential proposed and DFT relaxed. No path to that product was calculated. This case's series take this value. Its route or site: over two bonded atoms. In it In63 is bonded to O68, O82, O76, O72 and I106; Zn75 is bonded to O68, O61, O80 and O49; I106 is bonded to In63.", "eV": {"r²SCAN+rVV10": -1.37, "HSE06-D3(BJ)": -1.59, "rev-vdW-DF2": -1.26, "RPBE": -1.09, "ωB97M-V": -1.39}, "agreement": "The slab's 4 methods with dispersion agree on the sign, and span 0.33 eV, or 24% of r²SCAN+rVV10's value. RPBE, without dispersion, has the same sign as r²SCAN+rVV10."}, {"quantity": "reaction energy before anything leaves", "definition": "The energy of the path's end less that of the reactants apart.", "eV": {"r²SCAN+rVV10": -1.75, "HSE06-D3(BJ)": -1.9, "rev-vdW-DF2": -1.54, "RPBE": -1.04, "ωB97M-V": -1.69}, "agreement": "The slab's 4 methods with dispersion agree on the sign, and span 0.36 eV, or 21% of r²SCAN+rVV10's value. RPBE, without dispersion, has the same sign as r²SCAN+rVV10.", "zero_point_term_to_add_eV": {"r²SCAN+rVV10": 0.19}}, {"quantity": "desorption energy of what leaves", "definition": "The energy of the products apart less that of the path's end. It includes the surface's relaxation afterwards, and no barrier to it was searched for. In r²SCAN+rVV10 its surface after the step lies 0.18 eV above the lowest product found, so a better way to the gas may need up to that much less.", "eV": {"r²SCAN+rVV10": 0.55, "HSE06-D3(BJ)": 0.46, "rev-vdW-DF2": 0.47, "RPBE": 0.14, "ωB97M-V": 0.47}, "agreement": "The slab's 4 methods with dispersion agree on the sign, and span 0.09 eV, or 16% of r²SCAN+rVV10's value. RPBE, without dispersion, has the same sign as r²SCAN+rVV10.", "zero_point_term_to_add_eV": {"r²SCAN+rVV10": -0.12}}], "states": {"about": "All of these are r²SCAN+rVV10's, unless a key names another method. An atom's number is its place in the cell, and a bonded neighbour is any atom within about 1.3 times the sum of the covalent radii, which at a saddle can be a mere contact. Energies count from the surface before the step, with any arriving gas far away. Stiff vibrations are the harmonic ones above 1300 cm⁻¹, of the atoms around the reacting bonds alone. A slab's gap and edges are those of the whole thin slab at its k-points, surface states and underside included, so they aren't the material's own. Where a molecule has no bound empty level, its LUMO is a state of its box. The dipole is the whole cell's, and is positive where its positive end is on top.", "in_order": [{"state": "the surface before the step", "is": "a minimum", "lengths_Å": {"O100–In63": 2.1, "O100–Zn75": 2.16}, "stiff_vibrations_per_cm": [3724, 3796, 3802, 3837], "bonded_neighbours_Å": {"In63": "O68 2.05, O100 2.10, O82 2.11, O76 2.21, O72 2.23", "Zn75": "O68 1.94, O61 1.98, O80 2.06, O100 2.16, O49 2.19", "O100": "H101 0.97, In63 2.10, Zn75 2.16"}, "bader_charges_e": {"In63": 1.98, "Zn75": 1.35, "O100": -1.25}, "gap_eV": {"r²SCAN+rVV10": 1.91, "HSE06-D3(BJ)": 3.06}, "band_edges_from_the_vacuum_eV": {"r²SCAN+rVV10": {"highest_filled": -5.87, "lowest_empty": -3.96}, "HSE06-D3(BJ)": {"highest_filled": -6.7, "lowest_empty": -3.64}}, "dipole_e_Å": -0.32}, {"state": "the arriving gas", "is": "a molecule of HI", "lengths_Å": {"I106–H107": 1.61}, "stiff_vibrations_per_cm": [2322], "bonded_neighbours_Å": {"I106": "H107 1.61", "H107": "I106 1.61"}, "bader_charges_e": {"I106": 0.06, "H107": -0.06}, "homo_lumo_gap_eV": {"r²SCAN+rVV10": 5.62, "HSE06-D3(BJ)": 6.19}}, {"state": "the adsorbed complex", "is": "a minimum off the path, the lowest that was found with the gas whole, which may lie at another site", "energy_eV": -0.48, "lengths_Å": {"I106–H107": 1.63, "I106–H105": 2.57, "I106–O66": 3.06}, "stiff_vibrations_per_cm": [2245, 3599, 3741, 3792, 3826], "bonded_neighbours_Å": {"O66": "H102 0.97, Ga81 1.79", "H105": "O76 0.97", "I106": "H107 1.63", "H107": "I106 1.63"}, "bader_charges_e": {"O66": -1.25, "H105": 0.58, "I106": 0.1, "H107": -0.05, "sum over the atoms from the gas": 0.05}, "gap_eV": {"r²SCAN+rVV10": 1.91, "HSE06-D3(BJ)": 3.06}, "dipole_e_Å": -0.39}, {"state": "the path's start", "is": "no minimum, but the point from which DFT's free relaxation began, as the potential's search placed it", "energy_eV": -0.2, "lengths_Å": {"In63–I106": 4.82, "O100–H107": 2.55, "I106–H107": 1.62, "O100–In63": 2.1, "O100–Zn75": 2.26}}, {"state": "the path's end", "is": "a minimum", "energy_eV": -1.75, "lengths_Å": {"In63–I106": 3.0, "O100–H107": 0.97, "I106–H107": 2.64, "O100–In63": 2.4, "O100–Zn75": 3.89}, "stiff_vibrations_per_cm": [1646, 3449, 3650, 3742, 3749, 3827], "bonded_neighbours_Å": {"In63": "O68 2.02, O82 2.10, O76 2.21, O72 2.31, O100 2.40, I106 3.00", "Zn75": "O68 1.87, O61 1.95, O80 2.01, O49 2.02", "O100": "H107 0.97, H101 0.98, In63 2.40", "I106": "In63 3.00", "H107": "O100 0.97"}, "bader_charges_e": {"In63": 1.9, "Zn75": 1.32, "O100": -1.22, "I106": -0.62, "H107": 0.59}, "gap_eV": {"r²SCAN+rVV10": 2.16, "HSE06-D3(BJ)": 2.93}, "dipole_e_Å": -0.69, "other_bonds_since_the_reactants": "Ga51–O68 parted"}, {"state": "the surface after the step", "is": "a minimum", "lengths_Å": {"In63–I106": 2.77}, "stiff_vibrations_per_cm": [3803, 3821, 3841], "bonded_neighbours_Å": {"In63": "O68 2.05, O82 2.11, O76 2.17, O72 2.20, I106 2.77", "Zn75": "O68 1.90, O61 1.96, O80 2.00, O49 2.05", "I106": "In63 2.77"}, "bader_charges_e": {"In63": 1.83, "Zn75": 1.31, "I106": -0.53}, "gap_eV": {"r²SCAN+rVV10": 2.18, "HSE06-D3(BJ)": 3.12}, "band_edges_from_the_vacuum_eV": {"r²SCAN+rVV10": {"highest_filled": -6.5, "lowest_empty": -4.32}, "HSE06-D3(BJ)": {"highest_filled": -7.12, "lowest_empty": -4.0}}, "dipole_e_Å": -0.57}, {"state": "the leaving gas", "is": "a molecule of H₂O", "lengths_Å": {"O100–H107": 0.96}, "stiff_vibrations_per_cm": [1641, 3812, 3913], "bonded_neighbours_Å": {"O100": "H101 0.96, H107 0.96", "H107": "O100 0.96"}, "bader_charges_e": {"O100": -1.14, "H107": 0.57}, "homo_lumo_gap_eV": {"r²SCAN+rVV10": 7.22, "HSE06-D3(BJ)": 7.97}}]}, "structures": {"about": "Positions in Å of the reacting groups and the atoms that hold them, with the vacuum along +z. The minima and saddles are r²SCAN+rVV10's. The slab is periodic in its plane, so two bonded atoms may be printed a cell apart.", "the path's start": "O49 2.72 -0.64 13.33; O61 2.60 -2.04 15.74; In63 1.52 2.58 16.12; O68 1.63 1.34 14.49; O72 0.96 4.06 14.55; Zn75 1.58 -0.45 15.19; O76 3.64 3.17 16.29; O80 -0.33 -1.13 14.83; O82 0.97 4.30 17.19; O100 1.42 0.73 17.12; H101 0.57 0.48 17.51; I106 1.97 2.17 20.91; H107 1.88 1.25 19.57", "the path's end": "O49 2.66 -0.57 13.32; O61 2.50 -2.08 15.71; In63 1.73 2.67 16.31; O68 1.43 1.29 14.86; O72 1.01 4.04 14.59; Zn75 1.50 -0.58 14.98; O76 3.69 3.69 16.22; O80 -0.41 -1.15 14.79; O82 0.95 4.38 17.23; O100 0.29 1.64 17.93; H101 -0.30 0.91 17.66; I106 3.47 0.77 17.85; H107 0.95 1.21 18.50"}, "run_times": ["search for the step's paths with the learned potential PET-MAD and D3(BJ) (107 atoms): 2,985 s on 16 vCPUs (AMD EPYC).", "starts for a second search with the learned potential PET-MAD and D3(BJ) (107 atoms): 347 s on 8 vCPUs (AMD EPYC).", "searches for saddles and their ends with a learned potential, and not DFT (107 atoms): 44 s on one shared H100.", "single points on a second search's paths with the learned potential PET-MAD and D3(BJ) (107 atoms): 142 s on 4 vCPUs (AMD EPYC).", "r²SCAN+rVV10 relaxation, with the learned potential PET-MAD choosing the steps, 9 runs (104 to 107 atoms): 36 to 255 s each on 16 vCPUs (AMD EPYC, Intel Xeon).", "r²SCAN+rVV10 single point, with a search for lower electronic states, 11 runs (104 to 107 atoms): 52 to 195 s each on 16 vCPUs (AMD EPYC, Intel Xeon).", "r²SCAN+rVV10 relaxation of a molecule in the DFT code, with the learned potential PET-MAD choosing the steps, 2 runs (2 to 3 atoms): 12 to 29 s each on 8 vCPUs (AMD EPYC, Intel Xeon).", "r²SCAN+rVV10 single point of a molecule in the DFT code, with a search for lower electronic states, 2 runs (2 to 3 atoms): 15 to 25 s each on 8 vCPUs (AMD EPYC, Intel Xeon).", "r²SCAN+rVV10 search for saddles and their ends in the DFT code, with the learned potential PET-MAD choosing the steps (107 atoms): 733 s on 16 vCPUs (Intel Xeon).", "search for the lowest product with the learned potential PET-MAD and D3(BJ) (107 atoms): 245 s on 16 vCPUs (AMD EPYC).", "first guesses at the step's saddles with the learned potential PET-MAD and D3(BJ) (107 atoms): 259 s on 16 vCPUs (Intel Xeon).", "relaxations with a learned potential, and not DFT (104 atoms): 20 s on one shared H100.", "checks of the proposed structures with the learned potential PET-MAD and D3(BJ) (107 atoms): 39 s on 8 vCPUs (AMD EPYC).", "relaxations with the learned potential PET-MAD and D3(BJ) (104 atoms): 41 s on 8 vCPUs (Intel Xeon).", "rev-vdW-DF2 single point, with a search for lower electronic states, 2 runs (104 to 105 atoms): 46 to 59 s each on 16 vCPUs (AMD EPYC).", "RPBE single point, with a search for lower electronic states, 2 runs (104 to 105 atoms): 43 to 115 s each on 16 vCPUs (AMD EPYC, Intel Xeon).", "HSE06-D3(BJ) single point, with a search for lower electronic states, 2 runs (104 to 105 atoms): 13 to 15 s each on one H200.", "ωB97M-V single point, with a search for lower electronic states, 2 runs (104 to 105 atoms): 23 to 24 s each on one H200.", "rev-vdW-DF2 single point of a molecule in the DFT code, with a search for lower electronic states, 2 runs (2 to 3 atoms): 14 to 22 s each on 8 vCPUs (AMD EPYC).", "RPBE single point of a molecule in the DFT code, with a search for lower electronic states, 2 runs (2 to 3 atoms): 9 to 13 s each on 8 vCPUs (AMD EPYC).", "HSE06-D3(BJ) single point of a molecule in the DFT code, with a search for lower electronic states, 2 runs (2 to 3 atoms): 14 to 23 s each on 8 vCPUs (AMD EPYC).", "ωB97M-V single point of a molecule in the DFT code, with a search for lower electronic states, 2 runs (2 to 3 atoms): 48 to 64 s each on 8 vCPUs (AMD EPYC, Intel Xeon).", "rev-vdW-DF2 single points on 3 structures in the DFT code, with a search for lower electronic states (107 atoms): 149 s on 16 vCPUs (AMD EPYC).", "RPBE single points on 3 structures in the DFT code, with a search for lower electronic states (107 atoms): 129 s on 16 vCPUs (AMD EPYC).", "HSE06-D3(BJ) single points on 3 structures in the DFT code, with a search for lower electronic states (107 atoms): 38 s on one H200.", "ωB97M-V single points on 3 structures in the DFT code, with a search for lower electronic states (107 atoms): 74 s on one H200.", "r²SCAN+rVV10 force constants by finite differences in the DFT code, 4 runs (104 to 107 atoms): 651 to 1,692 s each on 16 vCPUs (AMD EPYC, Intel Xeon).", "r²SCAN+rVV10 force constants by finite differences in the DFT code, 2 runs (2 to 3 atoms): 31 to 68 s each on 8 vCPUs (AMD EPYC)."]}